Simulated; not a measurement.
{"formula": "LiBaMnO3", "space_group": "Cmcm", "property": "altermagnetism and spin splitting", "method": {"name": "r²SCAN+U (U = 1.7 eV on Mn)", "program": "dft", "known_error": "Its classing of a given order agreed with a second analysis for all 137 antiferromagnets in our tests, so it is as sure as the calculated order and structure."}, "notes": ["These values belong to the calculated collinear order, which may well not be the real one, and another order would have others.", "The remaining notes are on the crystal's structure and ground state.", "In our tests on oxides, the gap in r²SCAN with a U missed measured ones by 0.5 eV on average, and was about as often too wide as too narrow.", "r²SCAN+U can choose the wrong magnetic order, or give one to a crystal that really has none."], "values": {"is_altermagnet": false, "largest_spin_moment_within_a_sphere_μB": 3.22}, "structure": {"cell": {"a": 5.469, "b": 10.305, "c": 5.435}, "sites": [["Li", "4c", 0, 0.0742, 0.25], ["Ba", "4c", 0, 0.7786, 0.25], ["Mn", "4c", 0, 0.4625, 0.25], ["O", "4c", 0, 0.262, 0.25], ["O", "8e", 0.2596, 0, 0]], "relaxed_in": "r²SCAN+U (U = 1.7 eV on Mn)", "starting_structure": "a calculated one from the Alexandria database"}, "ground_state": {"method": "r²SCAN+U", "program": "dft", "energy_above_hull_meV_per_atom": 18, "magnetic_order": "antiferromagnetic"}, "notes_on_the_results": {"notes": ["In the calculated order, spins are opposed in all of the Mn–Mn pairs at 2.83 Å. The real crystal's pattern can be another.", "It isn't an altermagnet, since an inversion takes one spin's atoms to the other's, which makes the two spins' bands the same at every k-point. None of the orders that were searched is one."]}}